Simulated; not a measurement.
{"formula": "MgIn2Po4", "space_group": "I-42m", "property": "refractive index and optical absorption", "method": {"name": "r²SCAN+rVV10 by independent particles, moved to HSE06's gap, without excitons, local fields, phonons or spin–orbit coupling", "program": "dft", "known_error": "In our test on PbTe, whose gap spin–orbit coupling nearly closes, this method falsely made it a solar cell of 28% efficiency."}, "notes": ["If p, d or f levels of Po form a band edge, spin–orbit coupling mixes them, which can shrink the spread between polarisations.", "The onsets share the error of HSE06's gap. We have no test against measurement on compounds of Po or At, and in our tests on 56 of Tl, Pb or Bi, HSE06 without spin–orbit coupling missed the measured gap by 0.5 eV on average, and was usually too wide.", "The remaining notes are on the crystal's structure and ground state.", "Nearly all the compounds of Po from which the hull is built are copies of like elements' compounds, so a missing competing phase is likelier than usual.", "Without spin–orbit coupling, the gap in r²SCAN+rVV10 of a compound of Pb, Bi or Po can be far wider than the real one, as it is in PbTe and Bi₂Te₃.", "With spin–orbit coupling a gap in r²SCAN+rVV10 is usually too narrow, so it needn't be nearer the real one than the gap without."], "caution": "Some of these results are doubtful; see the notes after them.", "structure": {"cell": {"a": 6.422, "c": 12.789}, "sites": [["Mg", "2a", 0, 0, 0], ["In", "4d", 0, 0.5, 0.25], ["Po", "8i", 0.2214, 0.2214, 0.3905]], "relaxed_in": "r²SCAN+rVV10", "starting_structure": "a calculated one, made by putting other elements into a structure from the Materials Project or the Crystallography Open Database, with its cell estimated from like compounds, by learned potentials and a fit to DFT's volumes"}, "values": {"refractive_index_at_long_wavelengths": 3.32, "electronic_permittivity": 11.0, "refractive_index_at_589_nm": 4.05, "refractive_index_at_589_nm_by_polarisation": {"across c": 3.92, "along c": 4.3}, "birefringence_at_long_wavelengths": 0.065, "birefringence_at_589_nm": 0.371, "abbe_number": null, "onset_of_direct_absorption_at_1_per_μm_eV": 0.57, "onset_above_band_gap_eV": 0.07, "onset_of_direct_absorption_at_10_per_μm_eV": 1.83, "direct_absorption_at_589_nm_per_μm": 23, "efficiency_of_an_ideal_solar_cell_0.5_μm_thick_by_direct_absorption_percent": 13.9}, "ground_state": {"method": "r²SCAN+rVV10", "program": "dft", "energy_above_hull_meV_per_atom": 0, "magnetic_order": "none"}, "notes_on_the_results": {"notes": ["Spin–orbit coupling takes much of HSE06's gap, so this spectrum, which lacks it, may be far from the real one.", "Every transition is moved up by 0.21 eV, which makes the least direct gap 0.50 eV, as in HSE06. That is also its band gap.", "The transition across r²SCAN+rVV10's least direct gap, at Γ, is allowed: its Kane energy 2|p|²/m is 6.12 eV, as a mean over polarisations (9.2 across c and 0.00 along c). That is summed over the 2 transitions within about 0.03 eV of the lowest.", "Some polarisation reaches 1 per μm at 0.54 eV, and at 0.96 eV all of them do, a spread of 0.42 eV. By axis, it is first reached at 0.54 eV across c and 0.96 eV along c.", "Up to 8 eV, the mean ε₂, smoothed by 0.1 eV, has peaks of 9.9 at 2.3 eV and 12 at 4.3 eV.", "Light of 589 nm lies above the direct gap, so the index there is the real part of a complex one, which we haven't tested and which can change fast with the wavelength. The mean index doesn't rise from 656 nm to 486, where it is 3.80 and 3.23, so it has no Abbe number.", "Sunlight (AM1.5G) offers 66.6 mA/cm² above the band gap of 0.50 eV, of which a film 500 nm thick on a mirror, with no reflection at its front, absorbs 61.7. With only the radiative loss of a perfect absorber with that gap, a film's efficiency would be 13.9%.", "Spin–orbit coupling, which is left out, leaves little or no band gap, and may move the onsets too. A solar cell's efficiency could be far from this one."]}, "run_times": {"this_property": ["HSE06 single point with band energies, 2 runs (7 atoms, 75 k-points): 33 s (bands at 2 k-points) and 58 s (bands at 3 k-points) on 16 vCPUs (AMD EPYC).", "r²SCAN+rVV10 single point with independent-particle optics, 2 runs (7 atoms, 147 k-points): 56 s (1 k-point for the optics, 11 empty bands) and 6.1 min (45 empty bands, k·p interpolation between the k-points) on 4 vCPUs (Intel Xeon).", "Together these used 52 vCPU-minutes."]}}